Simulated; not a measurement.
{"material": "CoAl on GaN(10-10)", "family": "contacts to nitride semiconductors", "design": {"semiconductor": "GaN", "face": "(10-10)", "contact": "CoAl"}, "name": "CoAl on GaN(10-10)", "semiconductor": "GaN", "semiconductor_face": "(10-10)", "contact": "CoAl", "contact_structure": "CsCl type", "contact_space_group": "Pm-3m", "spin": "none, so any magnetic order is left out", "terminating_element": null, "segregated_element": null, "method": "Periodic cells of alternating semiconductor and contact, each with two interfaces and its own orientation of the contact, which takes the strain. The learned potential PET-MAD chose each cell's endings and arrangement. Our DFT code then relaxed all but the semiconductor's middle in r²SCAN (PAW, 480 eV). A barrier joins r²SCAN's Fermi level to the bulk's HSE06 band edges through the electrostatic potential in that middle, with spin–orbit coupling in the valence edge. It and the interface energy are means of the cell's two interfaces. The interface energy is against the bulk semiconductor and the strained contact, whose strain energy is the learned potential's, at the chemical potentials given, which are in the middle of any range that is left free, and against the pure element for any added atoms. That with no reservoir has each cell at the potentials that favour it least, of those that the two crystals allow. A relaxation has settled once its forces are under 0.12 eV/Å and the next step promises under 0.03 eV, or once they are under 0.35 eV/Å and two steps have gained under 0.03 eV.", "check_against_measurements": {"summary": "This method failed its comparison with measurements on such contacts. Against published electron barriers of 13 contacts on GaN and AlN, it was 1.16 eV off (root mean square), though studies of n-type and p-type layers differ by more than that among themselves. Within one study, the difference between two contacts was 1.00 eV off, which is worse than the 0.42 eV of predicting none. AlGaN₂, BN, most compounds and interface energies are unchecked. That comparison came before the search was made to favour stoichiometric faces, and a rerun of most of its cases was still worse than predicting none. The calculated gaps of GaN and AlN are 3.15 and 5.61 eV, against a measured 3.43 (Liu et al., MRS Proceedings) and 6.02 (Physical Review B 82, 075208, 2010). So these values are this method's, and aren't known to be a real contact's.", "properties": {}}, "notes": ["with one cell, the barrier is that of the arrangement found, and another search could give a different one", "every interface is clean and at 0 K; the search lets the outer 3 to 4 Å of each crystal mix, which for a reactive metal can take up most or all of the contact, as that may be only 11 Å thick", "the search is short and can miss the lowest arrangement, and the barriers have no image lowering or band bending", "the k-mesh is shifted to leave out the zone's centre, so states at a band's very edge aren't sampled; a negative barrier means that the Fermi level lies in the band, and its size is rough", "VASP supplied the band edges' small steps from the k-mesh to the true extrema, and the spin–orbit shift", "in choosing the cells, any more or less N than a stoichiometric face has was priced at whichever end of the semiconductor's range of chemical potentials favours it least"], "electron_barrier_eV": 1.06, "hole_barrier_eV": 2.09, "hse06_band_gap_eV": 3.15, "interface_energy_J_per_m2": 2.03, "interface_energy_with_no_reservoir_J_per_m2": 2.35, "values_are": "means over the cells", "cells_without_a_result": 0, "barrier_standard_error_eV": 0.27, "barrier_standard_error_is": "from the 0.27 eV by which such a contact's cells usually scatter", "chemical_potentials_against_the_elements_eV": {"Ga": -0.65, "N": -0.65, "Co": -0.54, "Al": -0.54}, "cells": [{"contact_face": "(210)", "contact_strains_percent": [-1.0, -6.2], "area_angstrom2": 66.2, "formula": "Al40Co35Ga61N61", "electron_barrier_eV": 1.06, "hole_barrier_eV": 2.09, "interface_energy_J_per_m2": 2.03, "rough_electron_barriers_at_the_semiconductors_upper_and_lower_faces_from_the_field_in_its_middle_eV": [1.14, 0.98], "k_mesh": [4, 4, 1], "largest_force_eV_per_angstrom": 0.087, "relaxation_settled": true, "thickest_mixed_layer_angstrom": 0.0, "contact_atoms": 75, "contact_atoms_over_3.6_angstrom_from_the_semiconductors": 48, "structure_from_the_learned_potential": {"lattice_angstrom": [[3.188, 5.194, 0.0], [-9.565, 5.194, 0.0], [5.209, -1.593, 34.64]], "species": ["Co", "Co", "Co", "Co", "Al", "Al", "Al", "Al", "Co", "Co", "Co", "Co", "Al", "Al", "Al", "Al", "Co", "Co", "Co", "Co", "Al", "Al", "Al", "Al", "Al", "Ga", "N", "N", "Ga", "N", "Ga", "N", "Ga", "N", "Ga", "N", "Ga", "Ga", "N", "N", "Ga", "N", "Ga", "N", "Ga", "Ga", "N", "Ga", "N", "Ga", "N", "Ga", "N", "Ga", "N", "Ga", "N", "Ga", "N", "Ga", "N", "Ga", "N", "Ga", "N", "Ga", "N", "Ga", "N", "Ga", "N", "Ga", "N", "Ga", "N", "Ga", "N", "Ga", "N", "Ga", "N", "Ga", "N", "Ga", "N", "Ga", "N", "Ga", "N", "Ga", "N", "Ga", "N", "Ga", "N", "Ga", "N", "Ga", "N", "Ga", "N", "Ga", "N", "Ga", "N", "Ga", "N", "Ga", "N", "Ga", "Ga", "Ga", "N", "Ga", "N", "N", "N", "N", "Ga", "N", "Ga", "Ga", "Ga", "N", "N", "Ga", "N", "Ga", "N", "N", "Ga", "N", "Ga", "Ga", "N", "N", "Ga", "Ga", "N", "Ga", "N", "N", "Ga", "N", "N", "Ga", "Ga", "Al", "Al", "Al", "Al", "Co", "Co", "Co", "Al", "Al", "Al", "Co", "Co", "Co", "Co", "Al", "Al", "Al", "Al", "Co", "Co", "Co", "Co", "Al", "Al", "Al", "Al", "Co", "Co", "Co", "Co", "Al", "Al", "Al", "Al", "Co", "Co", "Co", "Co", "Al", "Al", "Al", "Al", "Co", "Co", "Co", "Co", "Al", "Al", "Al", "Al"], "cartesian_positions_angstrom": [[-2.184, 1.702, -13.485], [-4.599, 2.988, -13.474], [-9.345, 5.604, -13.416], [-6.983, 4.307, -13.395], [-2.424, 3.912, -12.83], [-0.01, 2.646, -12.805], [-7.206, 6.55, -12.774], [-4.828, 5.212, -12.759], [-0.274, 4.857, -12.247], [-2.671, 6.092, -12.116], [-5.075, 7.435, -12.008], [-7.402, 8.794, -11.96], [-0.492, 7.026, -11.595], [1.957, 5.858, -11.515], [-2.918, 8.301, -11.514], [-5.292, 9.675, -11.319], [-6.363, 5.371, -10.902], [-1.484, 2.891, -10.87], [-3.928, 3.992, -10.838], [0.957, 1.667, -10.835], [0.533, 4.113, -10.179], [-1.823, 5.142, -10.046], [-4.232, 6.222, -10.019], [-6.68, 7.582, -9.448], [-5.637, 3.935, -9.141], [-3.014, 2.402, -9.125], [-0.206, 5.581, -9.094], [-5.895, 5.897, -9.037], [-0.273, 1.978, -8.936], [-6.414, 8.403, -7.612], [-6.414, 10.37, -7.464], [-3.095, 8.585, -7.456], [-3.172, 5.17, -7.413], [-3.18, 3.174, -7.326], [-0.063, 5.092, -7.269], [-0.049, 3.144, -7.3], [-6.348, 5.364, -7.172], [-4.743, 7.873, -6.591], [-8.014, 5.832, -6.43], [1.562, 5.752, -6.416], [-7.972, 7.798, -6.463], [-1.639, 5.824, -6.409], [-1.608, 7.775, -6.436], [-4.696, 5.916, -6.406], [-1.622, 2.52, -6.359], [-1.604, 5.19, -4.572], [-1.597, 3.237, -4.574], [1.596, 5.168, -4.571], [1.605, 3.22, -4.618], [-4.766, 5.214, -4.58], [-4.786, 3.25, -4.613], [-7.982, 5.185, -4.579], [-4.785, 8.432, -4.679], [-3.188, 2.599, -3.682], [0.0, 5.836, -3.682], [0.0, 2.599, -3.682], [0.0, 0.642, -3.682], [-3.188, 7.792, -3.682], [-3.188, 5.836, -3.682], [-6.377, 7.792, -3.682], [-6.377, 5.836, -3.682], [0.0, 5.196, -1.841], [0.0, 3.239, -1.841], [0.0, 0.002, -1.841], [-6.377, 8.433, -1.841], [-3.188, 5.196, -1.841], [-3.188, 3.239, -1.841], [-6.377, 5.196, -1.841], [-3.188, 8.433, -1.841], [-1.594, 2.599, -0.92], [1.594, 5.836, -0.92], [1.594, 2.599, -0.92], [-7.971, 5.836, -0.92], [-4.783, 2.599, -0.92], [-1.594, 5.836, -0.92], [-4.783, 7.792, -0.92], [-4.783, 5.836, -0.92], [1.594, 5.196, 0.92], [1.594, 3.239, 0.92], [-7.971, 5.196, 0.92], [-4.783, 8.433, 0.92], [-1.594, 5.196, 0.92], [-1.594, 3.239, 0.92], [-4.783, 5.196, 0.92], [-4.783, 3.239, 0.92], [0.0, 2.599, 1.841], [0.0, 0.642, 1.841], [-6.377, 7.792, 1.841], [-6.377, 5.836, 1.841], [-3.188, 2.599, 1.841], [0.0, 5.836, 1.841], [-3.188, 7.792, 1.841], [-3.188, 5.836, 1.841], [0.0, 0.002, 3.682], [-6.377, 8.433, 3.682], [-6.377, 5.196, 3.682], [-3.188, 8.433, 3.682], [0.0, 5.196, 3.682], [0.0, 3.239, 3.682], [-3.188, 5.196, 3.682], [-3.188, 3.239, 3.682], [1.599, 2.598, 4.592], [-7.974, 5.834, 4.614], [-4.783, 7.794, 4.594], [-4.787, 5.838, 4.606], [-1.595, 2.591, 4.578], [1.602, 5.83, 4.61], [-4.787, 2.605, 4.591], [-1.593, 5.844, 4.586], [-1.592, 5.197, 6.406], [-4.796, 5.205, 6.443], [1.621, 5.189, 6.449], [-1.599, 3.24, 6.41], [-7.97, 5.199, 6.453], [-4.804, 3.25, 6.437], [-4.787, 8.438, 6.442], [1.607, 3.234, 6.444], [0.008, 5.845, 7.316], [-0.01, 2.582, 7.301], [-3.18, 5.845, 7.327], [-3.2, 2.607, 7.312], [-6.364, 7.796, 7.36], [-3.201, 7.797, 7.357], [-6.39, 5.839, 7.395], [0.018, 0.626, 7.432], [-0.014, 5.2, 9.121], [-0.034, 3.237, 9.12], [-3.163, 5.203, 9.15], [-3.201, 3.251, 9.141], [-3.249, 8.442, 9.224], [-6.4, 5.19, 9.244], [-6.362, 8.451, 9.246], [-6.301, 10.397, 9.318], [-8.013, 7.768, 9.975], [-4.758, 5.844, 10.02], [-1.572, 5.913, 10.039], [-1.625, 2.586, 10.04], [-4.802, 2.674, 10.1], [1.585, 5.794, 10.127], [-4.805, 7.753, 10.155], [-7.89, 5.844, 10.32], [-1.645, 3.347, 11.772], [1.199, 4.961, 11.822], [1.227, 2.921, 11.834], [-4.824, 3.452, 11.85], [-1.513, 5.374, 11.886], [-4.741, 5.451, 11.928], [-7.458, 6.377, 12.307], [-3.168, 3.561, 12.787], [-0.354, 2.635, 12.866], [-2.936, 8.274, 13.221], [-5.297, 7.163, 13.39], [1.927, 3.39, 13.555], [-3.038, 5.916, 13.589], [-5.489, 9.445, 13.924], [-0.844, 6.671, 14.16], [1.624, 5.58, 14.19], [-6.603, 5.111, 14.594], [0.59, 1.308, 14.658], [-1.903, 2.516, 14.849], [-4.222, 3.784, 14.878], [-6.798, 7.349, 15.342], [0.305, 3.524, 15.359], [-2.076, 4.748, 15.4], [-4.485, 6.058, 15.39], [-4.671, 8.293, 16.002], [-2.321, 6.985, 16.047], [2.505, 4.391, 16.014], [0.1, 5.696, 16.13], [-3.344, 2.719, 16.752], [-5.745, 4.026, 16.651], [-8.086, 5.328, 16.6], [-0.91, 1.433, 16.69], [-3.578, 4.944, 17.377], [-5.948, 6.249, 17.336], [1.24, 2.351, 17.316], [-1.166, 3.652, 17.352], [-1.418, 5.874, 17.986], [-3.79, 7.177, 17.956], [-6.163, 8.476, 17.936], [1.0, 4.569, 17.986], [-4.829, 2.896, 18.66], [-7.203, 4.207, 18.605], [-0.034, 0.301, 18.605], [-2.434, 1.594, 18.672], [-2.664, 3.816, 19.29], [-5.049, 5.12, 19.27], [-7.445, 6.427, 19.239], [-0.283, 2.523, 19.268], [-2.89, 6.045, 19.908], [-5.279, 7.346, 19.872], [1.872, 3.447, 19.896], [-0.512, 4.748, 19.921], [-0.74, 6.967, 20.636], [-3.104, 8.258, 20.582], [-5.534, 9.562, 20.52], [1.631, 5.663, 20.604]]}, "structure_relaxed_in_r2scan": {"lattice_angstrom": [[3.188, 5.194, 0.0], [-9.565, 5.194, 0.0], [5.209, -1.551, 34.629]], "species": ["Co", "Co", "Co", "Co", "Al", "Al", "Al", "Al", "Co", "Co", "Co", "Co", "Al", "Al", "Al", "Al", "Co", "Co", "Co", "Co", "Al", "Al", "Al", "Al", "Al", "Ga", "N", "N", "Ga", "N", "Ga", "N", "Ga", "N", "Ga", "N", "Ga", "Ga", "N", "N", "Ga", "N", "Ga", "N", "Ga", "Ga", "N", "Ga", "N", "Ga", "N", "Ga", "N", "Ga", "N", "Ga", "N", "Ga", "N", "Ga", "N", "Ga", "N", "Ga", "N", "Ga", "N", "Ga", "N", "Ga", "N", "Ga", "N", "Ga", "N", "Ga", "N", "Ga", "N", "Ga", "N", "Ga", "N", "Ga", "N", "Ga", "N", "Ga", "N", "Ga", "N", "Ga", "N", "Ga", "N", "Ga", "N", "Ga", "N", "Ga", "N", "Ga", "N", "Ga", "N", "Ga", "N", "Ga", "N", "Ga", "Ga", "Ga", "N", "Ga", "N", "N", "N", "N", "Ga", "N", "Ga", "Ga", "Ga", "N", "N", "Ga", "N", "Ga", "N", "N", "Ga", "N", "Ga", "Ga", "N", "N", "Ga", "Ga", "N", "Ga", "N", "N", "Ga", "N", "N", "Ga", "Ga", "Al", "Al", "Al", "Al", "Co", "Co", "Co", "Al", "Al", "Al", "Co", "Co", "Co", "Co", "Al", "Al", "Al", "Al", "Co", "Co", "Co", "Co", "Al", "Al", "Al", "Al", "Co", "Co", "Co", "Co", "Al", "Al", "Al", "Al", "Co", "Co", "Co", "Co", "Al", "Al", "Al", "Al", "Co", "Co", "Co", "Co", "Al", "Al", "Al", "Al"], "cartesian_positions_angstrom": [[-2.179, 1.68, -13.477], [-4.596, 2.955, -13.474], [-9.343, 5.577, -13.384], [-6.986, 4.276, -13.392], [-2.422, 3.885, -12.805], [-0.012, 2.623, -12.777], [-7.203, 6.516, -12.752], [-4.824, 5.178, -12.738], [-0.269, 4.834, -12.244], [-2.673, 6.065, -12.102], [-5.078, 7.398, -11.966], [-7.411, 8.762, -11.936], [-0.491, 6.996, -11.598], [1.942, 5.836, -11.505], [-2.912, 8.272, -11.531], [-5.28, 9.628, -11.322], [-6.374, 5.345, -10.882], [-1.489, 2.856, -10.859], [-3.944, 3.948, -10.839], [0.962, 1.608, -10.815], [0.506, 4.076, -10.182], [-1.835, 5.096, -10.057], [-4.22, 6.159, -9.991], [-6.656, 7.554, -9.462], [-5.66, 3.882, -9.142], [-3.055, 2.418, -9.131], [-0.234, 5.551, -9.101], [-5.888, 5.861, -9.019], [-0.314, 1.971, -8.927], [-6.412, 8.403, -7.622], [-6.409, 10.379, -7.468], [-3.104, 8.587, -7.432], [-3.165, 5.242, -7.475], [-3.177, 3.206, -7.328], [-0.071, 5.096, -7.27], [-0.05, 3.15, -7.285], [-6.341, 5.356, -7.169], [-4.75, 7.87, -6.59], [-8.007, 5.838, -6.424], [1.555, 5.767, -6.418], [-7.972, 7.799, -6.475], [-1.634, 5.843, -6.399], [-1.596, 7.792, -6.436], [-4.698, 5.923, -6.393], [-1.63, 2.539, -6.364], [-1.607, 5.195, -4.586], [-1.597, 3.24, -4.562], [1.596, 5.172, -4.584], [1.607, 3.223, -4.613], [-4.762, 5.216, -4.591], [-4.785, 3.254, -4.598], [-7.981, 5.188, -4.589], [-4.786, 8.435, -4.667], [-3.188, 2.599, -3.682], [0.0, 5.836, -3.682], [0.0, 2.599, -3.682], [0.0, 0.642, -3.682], [-3.188, 7.792, -3.682], [-3.188, 5.836, -3.682], [-6.377, 7.792, -3.682], [-6.377, 5.836, -3.682], [0.0, 5.196, -1.841], [0.0, 3.239, -1.841], [0.0, 0.002, -1.841], [-6.377, 8.433, -1.841], [-3.188, 5.196, -1.841], [-3.188, 3.239, -1.841], [-6.377, 5.196, -1.841], [-3.188, 8.433, -1.841], [-1.594, 2.599, -0.92], [1.594, 5.836, -0.92], [1.594, 2.599, -0.92], [-7.971, 5.836, -0.92], [-4.783, 2.599, -0.92], [-1.594, 5.836, -0.92], [-4.783, 7.792, -0.92], [-4.783, 5.836, -0.92], [1.594, 5.196, 0.92], [1.594, 3.239, 0.92], [-7.971, 5.196, 0.92], [-4.783, 8.433, 0.92], [-1.594, 5.196, 0.92], [-1.594, 3.239, 0.92], [-4.783, 5.196, 0.92], [-4.783, 3.239, 0.92], [0.0, 2.599, 1.841], [0.0, 0.642, 1.841], [-6.377, 7.792, 1.841], [-6.377, 5.836, 1.841], [-3.188, 2.599, 1.841], [0.0, 5.836, 1.841], [-3.188, 7.792, 1.841], [-3.188, 5.836, 1.841], [0.0, 0.002, 3.682], [-6.377, 8.433, 3.682], [-6.377, 5.196, 3.682], [-3.188, 8.433, 3.682], [0.0, 5.196, 3.682], [0.0, 3.239, 3.682], [-3.188, 5.196, 3.682], [-3.188, 3.239, 3.682], [1.6, 2.596, 4.6], [-7.973, 5.834, 4.606], [-4.784, 7.793, 4.604], [-4.787, 5.836, 4.599], [-1.596, 2.59, 4.584], [1.602, 5.829, 4.603], [-4.789, 2.604, 4.6], [-1.593, 5.843, 4.579], [-1.595, 5.194, 6.409], [-4.798, 5.202, 6.448], [1.621, 5.186, 6.451], [-1.601, 3.237, 6.407], [-7.97, 5.196, 6.456], [-4.811, 3.246, 6.436], [-4.791, 8.434, 6.442], [1.608, 3.231, 6.442], [0.008, 5.84, 7.306], [-0.01, 2.578, 7.306], [-3.181, 5.842, 7.317], [-3.205, 2.602, 7.317], [-6.363, 7.792, 7.381], [-3.211, 7.793, 7.377], [-6.391, 5.838, 7.385], [0.018, 0.624, 7.417], [-0.016, 5.194, 9.123], [-0.038, 3.232, 9.114], [-3.17, 5.201, 9.154], [-3.208, 3.247, 9.13], [-3.256, 8.439, 9.225], [-6.396, 5.188, 9.249], [-6.368, 8.442, 9.249], [-6.304, 10.384, 9.317], [-8.018, 7.765, 9.985], [-4.757, 5.843, 10.013], [-1.576, 5.904, 10.021], [-1.633, 2.576, 10.029], [-4.808, 2.665, 10.099], [1.586, 5.784, 10.106], [-4.811, 7.763, 10.228], [-7.899, 5.842, 10.306], [-1.658, 3.336, 11.751], [1.206, 4.991, 11.838], [1.215, 2.894, 11.848], [-4.832, 3.439, 11.846], [-1.481, 5.359, 11.884], [-4.747, 5.439, 11.922], [-7.481, 6.36, 12.318], [-3.174, 3.554, 12.779], [-0.383, 2.62, 12.859], [-2.917, 8.272, 13.248], [-5.274, 7.188, 13.338], [1.92, 3.398, 13.538], [-3.044, 5.892, 13.558], [-5.48, 9.45, 13.935], [-0.851, 6.664, 14.167], [1.653, 5.599, 14.193], [-6.567, 5.133, 14.543], [0.617, 1.322, 14.634], [-1.92, 2.544, 14.82], [-4.242, 3.775, 14.868], [-6.775, 7.367, 15.319], [0.307, 3.53, 15.362], [-2.094, 4.763, 15.409], [-4.468, 6.067, 15.382], [-4.647, 8.304, 15.97], [-2.319, 7.0, 16.047], [2.521, 4.406, 16.01], [0.104, 5.709, 16.116], [-3.34, 2.733, 16.754], [-5.73, 4.043, 16.65], [-8.071, 5.341, 16.574], [-0.908, 1.45, 16.672], [-3.568, 4.961, 17.38], [-5.94, 6.265, 17.319], [1.246, 2.366, 17.296], [-1.162, 3.665, 17.351], [-1.411, 5.889, 17.989], [-3.782, 7.193, 17.954], [-6.152, 8.49, 17.923], [1.007, 4.584, 17.977], [-4.823, 2.911, 18.67], [-7.198, 4.223, 18.597], [-0.03, 0.314, 18.594], [-2.426, 1.608, 18.672], [-2.662, 3.834, 19.294], [-5.043, 5.139, 19.269], [-7.438, 6.442, 19.228], [-0.277, 2.537, 19.262], [-2.883, 6.064, 19.932], [-5.276, 7.362, 19.872], [1.877, 3.459, 19.893], [-0.507, 4.759, 19.933], [-0.733, 6.98, 20.65], [-3.104, 8.28, 20.583], [-5.531, 9.576, 20.513], [1.633, 5.672, 20.606]]}}], "notes_on_the_results": {"notes": ["the search could add or remove atoms at the chemical potentials given, as if from a reservoir, and the interface energy includes what that gained; had the two crystals been their only source, with pure elements left over, the same cells would give 2.35 J/m², or less if those elements reacted in turn"]}, "run_times": ["structure search with the learned potential PET-MAD (197 atoms): 1,382 s on 16 vCPUs (AMD EPYC).", "r²SCAN relaxation in our DFT code (197 atoms): 271 s on 16 vCPUs (AMD EPYC).", "r²SCAN single point in our DFT code (197 atoms): 2,662 s on 16 vCPUs (AMD EPYC)."]}